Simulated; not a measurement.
{"subject": "A step of wet etching: the Si–C bond of Si(OH)₃–CH₃, attacked in water by OH⁻ with N(CH₃)₄⁺, with 3 further water molecules", "context": "The cluster is a free molecule that stands for one site of a low-k organosilicate, with no lattice to hold it. The etchant is met in concentrated TMAH. Clusters and etchants are crossed systematically, so this needn't be a workable etch, and one step's rate isn't a film's etch rate.", "cluster_smiles": "O[Si:1](O)(O)[CH3:2]", "etchant_smiles": "[OH-:3].C[N+](C)(C)C", "numbered_atoms": "1 is the centre, 2 leaves it, and 3 or an atom like it attacks. Protons on N, O, S and halogens are free to move, so the names are of the starting forms.", "total_charge": 0, "method": {"search": "A learned potential (OrbMol-v2), with a correction for the solvent that we fitted to DFT, searched at random for the complexes, intermediates and saddles, with protons passing directly or by way of the other molecules. It kept only paths on which the named etchant breaks the named bond, though a water may bind the centre too, and which leave the cluster's other bonds whole. So an attack by another of the molecules, on another bond or on a capping group may be faster. Most of that search ran on a quicker network that we taught to copy the potential, which then refined the lowest. All structures are closed shells, so no path by way of radicals, or of the solid's own electrons and holes, was searched.", "structures_and_vibrations": "B3LYP-D4 in PySCF, in a C-PCM continuum of water with SMD's radii (but at least 2 Å for metals), then converged the lowest candidates, followed each saddle downhill to both its ends by relaxations in short steps, and gave the vibrations, by differences of its forces. Its basis is def2-SVP on H to F, and def2-TZVP on heavier atoms without the main groups' f functions, with diffuse functions on N, chalcogens and halogens. Every structure, vibration and energy here is from DFT or beyond. ", "energies": "Final energies are single points by PySCF, in the def2-TZVPD basis with density fitting, in SMD's continuum of water at 25 °C, with SMD18's radii for Br and I and at least 2 Å for each metal. Elements past Kr have def2's scalar-relativistic core potentials, and there is no other relativity, no spin–orbit coupling and no counterpoise correction. The second continuum is C-PCM, with 1.2 times the van der Waals radii (1.32 Å for H, and at least 2.4 Å for metals) and no surface tensions. The values in a vacuum are on the same structures. There most ions with two or more negative charges don't bind their last electrons, which only the basis holds in. CCSD(T) is a composite estimate of its basis limit in a vacuum, with ωB97M-V's solvation energy added: Hartree–Fock in quadruple zeta, MP2's correlation extrapolated from triple and quadruple zeta (both by PySCF), and Psi4's DLPNO-CCSD(T) less its local MP2 in triple zeta, with its normal cut-offs, but for a tight one on pairs and looser ones on triples. The bases are jun-cc-pV(n+d)Z for H, B to F and Al to Cl, cc-pwCVnZ for the d block, and aug-cc-pwCVnZ less its highest diffuse shell for the heavier p block, with core potentials from Cu on. The d block's outer cores and the heavier p block's d shells are correlated, and other cores are frozen. On 14 small reactions of ours, the local approximation was 0.014 eV (0.6% of their mean size) from canonical CCSD(T) on average, and at most 0.04 eV (3%), and bound every complex a little too weakly.", "charges_and_bond_orders": "Charges, Wiberg's bond orders (both in intrinsic atomic orbitals) and frontier levels are ωB97M-V's in SMD. Atoms are numbered by their lines in that point's own structure, and angles are in degrees.", "free_energies": "A free energy adds to each method's energy the zero-point and thermal terms of a rigid rotor and harmonic oscillator, with Grimme's free-rotor entropy for soft modes, at 1 mol/L. Each state is the lowest arrangement that was found for it, with no symmetry number or entropy of conformers, so values are for one bond. Changes of conformer and of hydrogen bonds, the moves of protons away from an intermediate's centre or within the reactants' and products' complexes, and a metal's uptake of water are all taken to be fast.", "barriers_and_rates": "The barrier is the largest rise in free energy along the path, from the separate reactants, their complex, or any intermediate that is reached before that rise's top. B3LYP-D4, with estimated thermal terms, judges which minima off the path are so reached. But where such a minimum seemed deep enough to raise the barrier, and its way in lay within about 30 kJ/mol of that top, ωB97M-V at 25 °C settles it for all methods. Every method's barrier is along the path that is lowest by ωB97M-V, which needn't be its own lowest. Rates are Eyring's, with no tunnelling or recrossing. The continuum is that of pure water at 25 °C at every temperature, which is a rough stand-in for a hot or concentrated bath, and its own entropy is counted in the energy. Bringing molecules together costs a gas's entropy here, so a barrier from the separate reactants probably grows too fast with temperature, by roughly 15 kJ/mol in 100 K, and these rates give no reliable activation energy."}, "known_errors": "These calculations missed their check against measurements, in every method. On 31 measured rates of molecules in water, ωB97M-V's barriers are 13 kJ/mol (17%) off on average, which is over a hundredfold in rate. It orders 49 of 53 clearly different pairs of molecules' rates rightly, but its differences are about as far off as the measured ones are large. Against 19 etch rates of Si, Ge and their compounds, each taken as one site's barrier, it's 27 kJ/mol (30%) off, and orders only 16 of 21 clear pairs rightly, so it doesn't predict selectivities. Its 22 activation energies are 30 kJ/mol (51%) too low on average. No molecule tested an oxidation, fluoride's attack on Si, or any bond of Si or Ge but Si–O, and nothing tested HfO₂, ZrO₂, a low-k film or any III–V compound but AlN. Water's own path also runs in such a bath, so a barrier above water's doesn't mean that this etchant slows the step. In our own tests, three new searches in place of the one, with an earlier and less thorough way of following them up, moved 102 barriers by 4 kJ/mol (6%) on average, 13 of them by over 10, and by at most 26. Converging and vibrating the structures again in a triple-zeta basis on every atom moved 21 smaller cases' barriers by 1.2 kJ/mol (1.4%) on average, and by at most 4. The forces leave out the grid's response. Adding it, on a finer grid, moved 34 structures' free energies by 0.3 kJ/mol on average (0.4% of a typical barrier), and by at most 3.", "separate_reactants": {"about": "The zero of every level is the cluster alone at 1 mol/L, and the etchant together with its waters at 1 mol/L, each in the continuum. That leaves out the coming together of C₄H₁₂N⁺ and OH⁻ from a dilute bath, whose free energy is +6 kJ/mol by ωB97M-V at 1 mol/L, from three waters round each.", "cluster": {"centre": "Si2", "centre's_charge": 1.86, "centre's_neighbours": [{"atoms": "Si2–C1", "group": "CH₃, which leaves", "length_ang": 1.842, "bond_order": 0.79, "charge": -0.95}, {"atoms": "Si2–O3", "group": "OH", "length_ang": 1.65, "bond_order": 0.74, "charge": -0.92, "hydrogen_bonds_accepted": 0, "angle_from_the_leaving_atom": 114}, {"atoms": "Si2–O4", "group": "OH", "length_ang": 1.65, "bond_order": 0.74, "charge": -0.92, "hydrogen_bonds_accepted": 0, "angle_from_the_leaving_atom": 114}, {"atoms": "Si2–O5", "group": "OH", "length_ang": 1.651, "bond_order": 0.75, "charge": -0.92, "hydrogen_bonds_accepted": 0, "angle_from_the_leaving_atom": 106}], "highest_filled_eV": -11.13, "lowest_empty_eV": 0.699}, "etchant_with_its_waters": {"molecules": "C₄H₁₂N⁺ + OH⁻ + 3 H₂O", "highest_filled_eV": -9.823}}, "mechanism": "associative: the centre takes a new group, and the bond breaks afterwards", "lowest_path_found": [{"point": "the reactants' complex", "molecules": "SiCH₅O₃⁻ + C₄H₁₂N⁺ + 4 H₂O", "free_energy_at_25_C_kJ_per_mol": {"ωB97M-V": -9.0, "PBE0-D3(BJ)": -10.3, "r²SCAN-D4": -14.0, "LC-ωPBE-D3(BJ)": -3.7, "ωB97M-V in C-PCM": -17.4}, "energy_without_thermal_terms_by_ωB97M-V_kJ_per_mol": -78.6, "centre": "Si2", "centre's_charge": 1.78, "centre's_neighbours": [{"atoms": "Si2–C5", "group": "CH₃, which leaves", "length_ang": 1.865, "bond_order": 0.75, "charge": -0.94}, {"atoms": "Si2–O1", "group": "OH", "length_ang": 1.664, "bond_order": 0.73, "charge": -0.95, "hydrogen_bonds_accepted": 0, "angle_from_the_leaving_atom": 106}, {"atoms": "Si2–O3", "group": "OH", "length_ang": 1.675, "bond_order": 0.69, "charge": -0.95, "hydrogen_bonds_accepted": 0, "angle_from_the_leaving_atom": 108}, {"atoms": "Si2–O4", "group": "O", "length_ang": 1.603, "bond_order": 0.93, "charge": -1.08, "hydrogen_bonds_accepted": 2, "angle_from_the_leaving_atom": 113}]}, {"point": "saddle 1", "what": "Between the two ends of its descents, Si2–O13 forms.", "unstable_mode_per_cm": "187i", "that_mode_mostly_changes": ["Si2–O13"], "free_energy_at_25_C_kJ_per_mol": {"ωB97M-V": 46.7, "PBE0-D3(BJ)": 52.7, "r²SCAN-D4": 45.9, "LC-ωPBE-D3(BJ)": 54.0, "ωB97M-V in C-PCM": 36.4}, "energy_without_thermal_terms_by_ωB97M-V_kJ_per_mol": -19.5, "centre": "Si2", "centre's_charge": 1.78, "centre's_neighbours": [{"atoms": "Si2–C5", "group": "CH₃, which leaves", "length_ang": 1.866, "bond_order": 0.79, "charge": -0.92}, {"atoms": "Si2–O1", "group": "OH", "length_ang": 1.707, "bond_order": 0.65, "charge": -0.95, "hydrogen_bonds_accepted": 0, "angle_from_the_leaving_atom": 98}, {"atoms": "Si2–O3", "group": "OH", "length_ang": 1.665, "bond_order": 0.73, "charge": -0.92, "hydrogen_bonds_accepted": 0, "angle_from_the_leaving_atom": 120}, {"atoms": "Si2–O4", "group": "OH", "length_ang": 1.673, "bond_order": 0.7, "charge": -0.88, "hydrogen_bonds_accepted": 1, "angle_from_the_leaving_atom": 119}, {"atoms": "Si2–O13", "group": "OH", "length_ang": 2.336, "bond_order": 0.23, "charge": -0.9, "hydrogen_bonds_accepted": 2, "angle_from_the_leaving_atom": 83}]}, {"point": "intermediate 1", "what": "an adduct", "molecules": "SiCH₇O₄⁻ + C₄H₁₂N⁺ + 3 H₂O", "free_energy_at_25_C_kJ_per_mol": {"ωB97M-V": 26.1, "PBE0-D3(BJ)": 33.0, "r²SCAN-D4": 30.7, "LC-ωPBE-D3(BJ)": 31.6, "ωB97M-V in C-PCM": 19.9}, "energy_without_thermal_terms_by_ωB97M-V_kJ_per_mol": -44.7, "centre": "Si2", "centre's_charge": 1.77, "centre's_neighbours": [{"atoms": "Si2–C5", "group": "CH₃, which leaves", "length_ang": 1.888, "bond_order": 0.74, "charge": -0.92}, {"atoms": "Si2–O1", "group": "OH", "length_ang": 1.713, "bond_order": 0.65, "charge": -0.88, "hydrogen_bonds_accepted": 1, "angle_from_the_leaving_atom": 123}, {"atoms": "Si2–O3", "group": "OH", "length_ang": 1.791, "bond_order": 0.53, "charge": -0.91, "hydrogen_bonds_accepted": 1, "angle_from_the_leaving_atom": 91}, {"atoms": "Si2–O4", "group": "OH", "length_ang": 1.704, "bond_order": 0.69, "charge": -0.93, "hydrogen_bonds_accepted": 0, "angle_from_the_leaving_atom": 120}, {"atoms": "Si2–O6", "group": "OH", "length_ang": 1.827, "bond_order": 0.51, "charge": -0.9, "hydrogen_bonds_accepted": 1, "angle_from_the_leaving_atom": 93}]}, {"point": "saddle 2", "what": "Between the two ends of its descents, Si2–C5 breaks and H15 moves from O1 to C5.", "unstable_mode_per_cm": "306i", "that_mode_mostly_changes": ["C5–H15", "Si2–C5"], "free_energy_at_25_C_kJ_per_mol": {"ωB97M-V": 116.2, "PBE0-D3(BJ)": 120.8, "r²SCAN-D4": 117.5, "LC-ωPBE-D3(BJ)": 134.4, "ωB97M-V in C-PCM": 104.5}, "energy_without_thermal_terms_by_ωB97M-V_kJ_per_mol": 47.6, "centre": "Si2", "centre's_charge": 1.88, "centre's_neighbours": [{"atoms": "Si2–C5", "group": "CH₃, which leaves", "length_ang": 2.782, "bond_order": 0.18, "charge": -1.08}, {"atoms": "Si2–O1", "group": "OH", "length_ang": 1.664, "bond_order": 0.69, "charge": -0.91, "hydrogen_bonds_accepted": 1, "angle_from_the_leaving_atom": 73}, {"atoms": "Si2–O3", "group": "OH", "length_ang": 1.652, "bond_order": 0.73, "charge": -0.95, "hydrogen_bonds_accepted": 0, "angle_from_the_leaving_atom": 178}, {"atoms": "Si2–O4", "group": "OH", "length_ang": 1.67, "bond_order": 0.68, "charge": -0.89, "hydrogen_bonds_accepted": 1, "angle_from_the_leaving_atom": 79}, {"atoms": "Si2–O6", "group": "OH", "length_ang": 1.653, "bond_order": 0.73, "charge": -0.92, "hydrogen_bonds_accepted": 0, "angle_from_the_leaving_atom": 82}], "other_changing_bonds": [{"atoms": "C5–H15", "length_ang": 1.936, "bond_order": 0.11}]}, {"point": "the products' complex", "molecules": "SiH₃O₄⁻ + C₄H₁₂N⁺ + CH₄ + 3 H₂O", "free_energy_at_25_C_kJ_per_mol": {"ωB97M-V": -101.8, "PBE0-D3(BJ)": -94.2, "r²SCAN-D4": -105.5, "LC-ωPBE-D3(BJ)": -94.1, "ωB97M-V in C-PCM": -107.6}, "energy_without_thermal_terms_by_ωB97M-V_kJ_per_mol": -160.9, "centre": "Si2", "centre's_charge": 1.87, "centre's_neighbours": [{"atoms": "Si2–C5", "group": "CH₄, which leaves", "length_ang": 3.926, "bond_order": 0, "charge": -0.67}, {"atoms": "Si2–O1", "group": "OH", "length_ang": 1.648, "bond_order": 0.72, "charge": -0.95, "hydrogen_bonds_accepted": 0}, {"atoms": "Si2–O3", "group": "OH", "length_ang": 1.664, "bond_order": 0.69, "charge": -0.93, "hydrogen_bonds_accepted": 0}, {"atoms": "Si2–O4", "group": "OH", "length_ang": 1.669, "bond_order": 0.69, "charge": -0.93, "hydrogen_bonds_accepted": 0}, {"atoms": "Si2–O13", "group": "O", "length_ang": 1.585, "bond_order": 0.96, "charge": -1.09, "hydrogen_bonds_accepted": 2}]}], "barrier": {"at_25_C_kJ_per_mol": {"ωB97M-V": 125.2, "PBE0-D3(BJ)": 131.0, "r²SCAN-D4": 131.4, "LC-ωPBE-D3(BJ)": 138.1, "ωB97M-V in C-PCM": 121.9}, "range_over_the_methods_kJ_per_mol": 16.2, "that_range_as_percent_of_ωB97M-V's_barrier": 13, "by_ωB97M-V_it_runs": "from the reactants' complex to saddle 2", "its_parts_by_ωB97M-V_kJ_per_mol": {"energy_in_a_vacuum": 139.9, "the_continuum": -13.7, "zero_point_energy": -3.1, "thermal_enthalpy": -1.6, "minus_T_times_entropy": 3.7}, "the_same_rise_by_the_structures'_B3LYP-D4_kJ_per_mol": 158.9}, "rates": [{"celsius": 25, "barrier_by_ωB97M-V_kJ_per_mol": 125.2, "log10_of_the_rate_per_second_with_1_mol_per_L_of_etchant_with_its_parts_together": {"ωB97M-V": -9.1, "PBE0-D3(BJ)": -10.2, "r²SCAN-D4": -10.2, "LC-ωPBE-D3(BJ)": -11.4, "ωB97M-V in C-PCM": -8.6}}, {"celsius": 80, "barrier_by_ωB97M-V_kJ_per_mol": 127.1, "log10_of_the_rate_per_second_with_1_mol_per_L_of_etchant_with_its_parts_together": {"ωB97M-V": -5.9, "PBE0-D3(BJ)": -6.6, "r²SCAN-D4": -6.6, "LC-ωPBE-D3(BJ)": -8.6, "ωB97M-V in C-PCM": -5.2}}], "net_reaction": {"about": "That bond's reaction with the neutral reagent, between separate molecules in the continuum with no explicit water, each at 1 mol/L but for water, which is pure. Against eight measured equilibria, ωB97M-V's net reactions are 28 kJ/mol (109%) too favourable for the four in which HF replaces a borate's OH, and 6 (47%) off on average for the rest.", "smiles": "C[Si](O)(O)O + O >> C + O[Si](O)(O)O", "free_energy_at_25_C_kJ_per_mol": {"ωB97M-V": -99.2, "PBE0-D3(BJ)": -93.7, "r²SCAN-D4": -103.7, "LC-ωPBE-D3(BJ)": -94.5, "CCSD(T)": -100.1, "ωB97M-V in C-PCM": -107.6}, "energy_without_thermal_terms_by_ωB97M-V_kJ_per_mol": -90.0}, "starts_in_the_search": 7550, "doubts": ["Some of these results are doubtful; see the notes after them."], "series": ["Si–CH₃, with OH or F on the centre, in which what changes is the number of F groups on the centre", "Si–CH₃, with OH or OSiH₃ on the centre, in which what changes is the number of OSiH₃ groups on the centre", "Si–CH₃, with OH or CH₃ on the centre, in which what changes is the number of CH₃ groups on the centre", "Si(OH)₃ bound to an organic group, in which what changes is the group that leaves", "Si(OH)₃ bound to a bridging C, in which what changes is the group that leaves", "Si(OH)₃–CH₃ with each etchant"], "structures_ang": {"the separate cluster": ["C -1.303 -0.130 0.599", "Si 0.368 -0.042 -0.171", "O 1.531 -0.867 0.659", "O 0.465 -0.794 -1.636", "O 0.737 1.563 -0.290", "H -1.301 0.343 1.595", "H -1.620 -1.178 0.714", "H -2.048 0.391 -0.025", "H 1.711 -0.606 1.575", "H -0.128 -0.497 -2.342", "H 1.587 1.818 -0.679"], "the reactants' complex": ["O 1.385 2.885 0.214", "Si 1.551 1.553 1.199", "O -0.003 1.258 1.751", "O 2.167 0.280 0.445", "C 2.581 2.118 2.647", "O 2.046 -0.042 -2.110", "C -1.630 0.423 -1.584", "N -2.030 -0.871 -0.940", "C -0.799 -1.650 -0.586", "C -2.872 -1.665 -1.891", "C -2.817 -0.587 0.305", "O -0.224 -1.252 2.961", "O 1.992 -2.034 1.591", "O 0.996 2.421 -2.497", "H 1.210 2.734 -0.744", "H -0.130 0.394 2.205", "H 2.079 -1.138 1.111", "H 2.639 1.324 3.411", "H 3.610 2.362 2.336", "H 2.148 3.013 3.126", "H 2.109 0.072 -1.096", "H -2.538 0.984 -1.832", "H -1.058 0.197 -2.491", "H -1.013 0.986 -0.876", "H -0.182 -1.041 0.081", "H -1.105 -2.578 -0.089", "H -0.252 -1.871 -1.510", "H -3.766 -1.080 -2.137", "H -3.153 -2.607 -1.406", "H -2.284 -1.861 -2.795", "H -3.715 -0.022 0.026", "H -3.093 -1.542 0.766", "H -2.190 -0.001 0.985", "H 0.577 -1.633 2.514", "H 2.962 -0.119 -2.416", "H 1.773 -2.677 0.901", "H 0.005 -1.219 3.902", "H 1.614 2.968 -3.003", "H 1.408 1.516 -2.474"], "saddle 1": ["O 1.648 2.905 0.052", "Si 1.572 1.466 0.968", "O -0.047 1.558 1.348", "O 1.976 0.428 -0.280", "C 2.859 1.893 2.250", "O 1.925 0.999 -2.942", "C -1.475 0.599 -1.860", "N -2.074 -0.650 -1.285", "C -0.989 -1.501 -0.697", "C -2.774 -1.412 -2.369", "C -3.058 -0.285 -0.215", "O -0.999 -0.699 2.915", "O 1.446 -0.528 2.178", "O 2.119 -2.305 0.476", "H 1.059 2.929 -0.716", "H -0.425 0.833 1.881", "H 2.047 -0.530 -0.093", "H 2.431 1.863 3.265", "H 3.693 1.175 2.223", "H 3.268 2.901 2.080", "H 1.955 0.806 -1.973", "H -2.282 1.209 -2.282", "H -0.760 0.314 -2.640", "H -0.965 1.139 -1.055", "H -0.491 -0.932 0.093", "H -1.444 -2.410 -0.286", "H -0.276 -1.752 -1.490", "H -3.561 -0.776 -2.791", "H -3.209 -2.319 -1.932", "H -2.039 -1.673 -3.140", "H -3.849 0.328 -0.663", "H -3.479 -1.209 0.201", "H -2.532 0.277 0.564", "H 0.005 -0.725 2.716", "H 2.826 1.272 -3.166", "H 2.054 -0.465 2.926", "H -1.068 -0.453 3.849", "H 1.878 -1.693 1.263", "H 3.037 -2.573 0.628"], "intermediate 1": ["O -1.204 0.317 1.692", "Si 0.319 0.873 2.247", "O -0.421 2.476 2.543", "O 0.644 0.722 3.912", "C 1.606 1.653 1.106", "O 0.931 -0.820 1.933", "C -0.684 -2.246 -1.493", "N 0.129 -1.176 -2.156", "C -0.540 0.151 -1.958", "C 0.240 -1.466 -3.622", "C 1.498 -1.142 -1.546", "O -0.302 -3.161 2.271", "O -2.879 1.891 0.162", "O -1.009 4.014 0.448", "H -1.186 -0.608 1.409", "H -1.238 2.430 3.060", "H 1.007 -0.150 4.124", "H 2.557 1.097 1.098", "H 1.817 2.701 1.365", "H 1.222 1.640 0.072", "H 1.894 -0.890 1.915", "H -1.682 -2.257 -1.947", "H -0.183 -3.209 -1.645", "H -0.753 -2.017 -0.423", "H -1.535 0.111 -2.414", "H 0.071 0.924 -2.437", "H -0.622 0.342 -0.883", "H 0.732 -2.438 -3.748", "H -0.768 -1.489 -4.051", "H 0.837 -0.673 -4.088", "H 1.393 -0.942 -0.474", "H 2.075 -0.346 -2.031", "H 1.975 -2.115 -1.712", "H 0.174 -2.288 2.184", "H -0.443 -3.272 3.223", "H -2.319 1.288 0.706", "H -2.334 2.705 0.122", "H -0.289 3.919 -0.193", "H -0.732 3.454 1.231"], "saddle 2": ["O -0.943 0.721 1.904", "Si -2.317 -0.189 1.672", "O -3.506 0.924 1.390", "O -2.325 -1.092 0.267", "C -0.241 -1.976 2.153", "O -2.951 -0.937 3.003", "C 0.756 0.009 -1.397", "N 2.181 -0.238 -1.001", "C 2.392 -1.707 -0.786", "C 2.484 0.499 0.269", "C 3.092 0.245 -2.088", "O -2.525 0.141 -2.183", "O -2.894 2.524 -0.783", "O -0.399 2.928 0.394", "H -0.303 -0.044 2.037", "H -3.355 1.536 0.629", "H -1.599 -1.740 0.338", "H -0.174 -2.692 1.305", "H 0.813 -1.680 2.352", "H -0.534 -2.591 3.031", "H -2.327 -1.611 3.321", "H 0.551 -0.543 -2.321", "H 0.105 -0.339 -0.590", "H 0.619 1.085 -1.555", "H 2.161 -2.231 -1.721", "H 1.725 -2.040 0.016", "H 3.440 -1.870 -0.506", "H 3.530 0.309 0.539", "H 2.318 1.569 0.100", "H 1.813 0.129 1.052", "H 4.129 0.056 -1.785", "H 2.857 -0.302 -3.009", "H 2.925 1.320 -2.230", "H -3.342 -0.158 -2.609", "H -2.475 -0.368 -1.338", "H -1.994 2.758 -0.457", "H -2.753 1.760 -1.388", "H -0.535 2.143 0.983", "H -0.402 3.692 0.990"], "the products' complex": ["O 0.317 2.193 0.396", "Si 1.750 1.382 0.315", "O 2.070 1.355 -1.318", "O 2.942 2.393 0.900", "C 1.051 2.263 4.076", "O -0.107 -0.947 2.582", "C -0.062 -1.139 -2.894", "N -1.328 -1.009 -2.102", "C -1.096 -1.509 -0.707", "C -2.410 -1.818 -2.750", "C -1.741 0.432 -2.054", "O 2.412 -2.214 -0.323", "O 1.744 -0.042 1.012", "O -1.771 1.005 1.717", "H -0.439 1.761 0.864", "H 2.892 0.920 -1.586", "H 3.001 2.457 1.864", "H 1.513 3.112 3.552", "H 1.645 1.355 3.895", "H 1.015 2.471 5.155", "H 0.033 2.111 3.693", "H -0.252 -0.780 -3.912", "H 0.232 -2.195 -2.908", "H 0.711 -0.532 -2.411", "H -0.291 -0.922 -0.256", "H -0.811 -2.566 -0.760", "H -2.024 -1.388 -0.136", "H -2.090 -2.866 -2.781", "H -3.325 -1.716 -2.154", "H -2.571 -1.437 -3.765", "H -0.946 1.006 -1.566", "H -2.672 0.507 -1.480", "H -1.894 0.782 -3.082", "H 2.173 -1.375 0.178", "H 3.313 -2.422 -0.039", "H -0.353 -1.817 2.236", "H 0.631 -0.612 1.968", "H -1.256 0.246 2.101", "H -2.007 1.557 2.478"]}, "notes_on_the_results": {"doubts": ["The structures' own method gives a barrier 34 kJ/mol higher, so ωB97M-V's own saddle may lie elsewhere."]}, "run_times": ["search by a learned potential (OrbMol-v2) plus a model of solvation (39 atoms): 772 s on 32 vCPUs (AMD EPYC).", "convergence of saddles, with the descents to their ends, by B3LYP-D4 in C-PCM water, in PySCF, 2 runs (39 atoms): 1,372 to 1,482 s each on 16 vCPUs (AMD EPYC).", "relaxation of the lowest candidates by B3LYP-D4 in C-PCM water, in PySCF, 3 runs (39 atoms): 739 to 1,057 s each on 16 vCPUs (AMD EPYC).", "vibrations by B3LYP-D4 in C-PCM water, in PySCF, 5 runs (39 atoms): 964 to 1,479 s each on 32 vCPUs (AMD EPYC, Intel Xeon).", "search by a learned potential (OrbMol-v2) plus a model of solvation, 2 runs (11 to 28 atoms): 84 to 2,044 s each on 16 vCPUs (AMD EPYC).", "relaxation of the lowest candidates by B3LYP-D4 in C-PCM water, in PySCF, 4 runs (3 to 11 atoms): 17 to 64 s each on 4 vCPUs (AMD EPYC).", "vibrations by B3LYP-D4 in C-PCM water, in PySCF, 4 runs (3 to 11 atoms): 7 to 157 s each on 4 vCPUs (AMD EPYC).", "relaxation of the lowest candidates by B3LYP-D4 in C-PCM water, in PySCF (28 atoms): 419 s on 8 vCPUs (AMD EPYC).", "vibrations by B3LYP-D4 in C-PCM water, in PySCF (28 atoms): 659 s on 16 vCPUs (AMD EPYC).", "search by a learned potential (OrbMol-v2) plus a model of solvation, 3 runs (3 to 9 atoms): 10 to 208 s each on 4 vCPUs (AMD EPYC).", "def2-TZVPD single points in PySCF, in four functionals in SMD water, and in ωB97M-V also in C-PCM and a vacuum, 5 runs (39 atoms): 1,030 to 1,511 s each on 8 vCPUs (AMD EPYC, Intel Xeon).", "def2-TZVPD single points in PySCF, in four functionals in SMD water, and in ωB97M-V also in C-PCM and a vacuum, 5 runs (3 to 28 atoms): 18 to 758 s each on 4 vCPUs (AMD EPYC, Intel Xeon)."]}